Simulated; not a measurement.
{"formula": "ZnSnGe2O6", "space_group": "C2/c", "property": "orbital make-up of the electronic states", "method": {"name": "r²SCAN, with Löwdin's projections of the states", "program": "our DFT code", "known_error": "In our tests on 61 crystals, our DFT code and VASP agreed within 0.05 eV on a centre and 1 point on a share nine times in ten, but another choice of orbitals often changes a share by 10 to 60% of itself, and typically moves a centre by 0.1 eV, or by 0.3 for an early metal's d and 0.7 for a metal's p."}, "notes": ["Our DFT code projects the states on free atoms' orbitals, made orthogonal by Löwdin's method, and our own script averages over energy, so counts and shares are approximate.", "A shell's centre is the mean energy of the middle 80% of its filled states, over all its element's atoms, and its marks are the means around their 10% and 90% points. Its count includes its share of the bonds, so a formally empty shell has one too.", "What a shell has below the lowest energy that is counted, as in the 2s bands of N, O and F, is left out, so its count can be short.", "In our tests against measurement (in arXiv:1505.05245 and arXiv:2007.11150), r²SCAN put the d states of Zn and Cd 1.6 to 3.2 eV too high.", "Energies are from the valence-band top, and states are counted down to −12 eV, or −17 for Zn 3d, Sn 5s and Ge 4s. A shell may have gaps between its marks, so its centre is a mean and needn't be a level. Weight in a distant band can pull a mark far out, and the centre too.", "The shares of the highest filled and the lowest empty state are means over any states that are degenerate with them. Those within 0.3 eV can differ, since a flatter band nearby can outweigh that state.", "The rest of the states lies in shells that aren't named, such as most elements' outer s, or in no orbital, as between the atoms. Most metals' empty p shells aren't projected on, so their neighbours' counts and shares take in part of that weight.", "These states are calculated without spin–orbit coupling, which would split Sn 5p.", "The remaining notes are on the crystal's structure and ground state.", "The gap in r²SCAN is typically 20 to 30% too narrow, by our tests."], "caution": "The crystal's structure or ground state is in some doubt; see the notes after the results.", "structure": {"cell": {"a": 10.975, "b": 10.088, "c": 5.618, "beta": 109.67}, "sites": [["Zn", "4e", 0, 0.2184, 0.25], ["Sn", "4e", 0, 0.6465, 0.25], ["Ge", "8f", 0.2248, 0.0963, 0.7035], ["O", "8f", 0.0856, 0.1956, 0.61], ["O", "8f", 0.1366, 0.3129, 0.1521], ["O", "8f", 0.211, 0.0338, 0.4006]], "relaxed_in": "r²SCAN", "starting_structure": "a calculated one from the Alexandria database"}, "values": {"filled_shells": {"Zn 3d": {"electrons_per_atom": 9.9, "centre_eV": -5.42, "lower_mark_eV": -6.6, "upper_mark_eV": -3.2}, "Sn 5s": {"electrons_per_atom": 1.6, "centre_eV": -3.69, "lower_mark_eV": -8.1, "upper_mark_eV": -0.2}, "Sn 5p": {"electrons_per_atom": 1.1, "centre_eV": -3.32, "lower_mark_eV": -6.4, "upper_mark_eV": -0.3}, "Ge 4s": {"electrons_per_atom": 0.5, "centre_eV": -8.95, "lower_mark_eV": -10.3, "upper_mark_eV": -5.2}, "Ge 4p": {"electrons_per_atom": 1.0, "centre_eV": -5.55, "lower_mark_eV": -7.8, "upper_mark_eV": -3.1}, "O 2p": {"electrons_per_atom": 5.1, "centre_eV": -3.89, "lower_mark_eV": -7.5, "upper_mark_eV": -1.9}}, "shares_within_0.3_eV_of_the_valence_band_top_percent": {"Sn 5s": 40, "O 2p": 39, "Sn 5p": 13, "Ge 4p": 2, "Zn 3d": 1, "Ge 4s": 1, "the rest": 4}, "shares_within_0.3_eV_of_the_conduction_band_bottom_percent": {"Sn 5p": 31, "Ge 4s": 24, "O 2p": 16, "Ge 4p": 5, "Sn 5s": 1, "the rest": 24}, "shares_of_the_highest_filled_state_percent": {"Sn 5s": 44, "O 2p": 36, "Sn 5p": 13, "Ge 4p": 2, "Zn 3d": 1, "the rest": 4}, "shares_of_the_lowest_empty_state_percent": {"Sn 5p": 36, "Ge 4s": 22, "O 2p": 15, "Ge 4p": 5, "the rest": 22}}, "ground_state": {"method": "r²SCAN", "program": "our DFT code", "energy_above_hull_meV_per_atom": 106, "magnetic_order": "none"}, "notes_on_the_results": {"notes": ["The remaining notes are on the crystal's structure and ground state.", "Learned potentials relaxed some other structures of this formula and put them higher, and DFT didn't calculate them, so one may still be lower."]}, "run_times": {"this_property": ["Our DFT code, r²SCAN single point with density of states (20 atoms, 80 k-points, 704-point k-mesh for the density of states): 37 s on 16 vCPUs (AMD EPYC)."]}}